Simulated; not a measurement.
{"material": "amorphous SiO₂/largely crystalline HfO₂ with an oxide layer of 50% Lu and 50% Nb, at 3.6×10¹⁴ cations/cm²", "family": "thinner and thicker dipole layers between amorphous silica and largely crystalline hafnia", "design": {"dopant": "Lu", "codopant": "Nb", "share": 50, "cations": 4}, "added_cations_1e14_per_cm2": {"Lu": 1.81, "Nb": 1.81}, "method": "Learned potentials made this structure. NEP89 quenched the two films, and PET-MAD relaxed them, and then, with every mass set to 25 u, melted the middle of the stack at 5000 K, held it at 3200 K for 4.5 ps, cooled it to 1400 K in 9 ps and then to 100 K, and relaxed it. r²SCAN at 500 eV (PAW, Γ point, dipole correction) then relaxed it for up to 12 steps, towards 0.12 eV/Å. Atoms tagged 0 stayed where the potentials put them, and those tagged 2 moved as one body. The undoped stacks' and crystalline oxides' values were calculated beforehand in the DFT code, with the same PAW files. A threshold shift is the vacuum step of a blank, which is the same stack with a layer of HfO₂, less this stack's. The blank's layer has as many cations as this one. What HSE06 adds to the blank is taken from a blank with eight. No cell was tested for whether bonds still join the silica to the hafnia.", "check_against_measurements": "At this dose the method failed its check. With La, Al and Y, mean shifts from the blank were 0.165 V off, where predicting no shift gives 0.166, though the three came out in the measured order. From the stack with no layer, which wasn't the check's zero, they were 0.05 V off. The measured values were interpolated or scaled from other doses, and the other elements and quantities are unchecked at this one. No measured shift was compared for Lu. No measured shift was compared for Nb.", "limits": "There is no silicon channel, gate metal or fixed charge, and the layer was put at the interface by hand. The potentials have no explicit long-range electrostatics. PET-MAD's energies favour large dipoles more than r²SCAN's do, so it probably exaggerates differences between layers. The slab's free faces can set its gap. The melt's height is fixed by an assumed volume for each oxide, which the added thickness mostly repeats.", "note": "This is one small glass. Its step scatters from glass to glass by 0.6 to 1.2 V, depending on the layer, so only the mean of many is a prediction. A state's shares are as the DFT code divides it among the atoms, and another division would give other shares.", "zero_of_the_shifts": "The blank only adds HfO₂ to HfO₂, which should shift nothing, yet its vacuum step lies 0.21 ± 0.05 V from that of the stack with no layer, for an unknown cause. So the zero of these shifts is unsure by about that much, and those from the blank were mostly more negative than the measured ones. This layer's mean shift is negative from the blank and positive from the stack with no layer, so the calculation doesn't show which way it moves a threshold.", "threshold_shift_of_all_cells_V": {"mean": -0.045, "standard_error": 0.076, "cells": 127, "mean_from_the_stack_with_no_layer": 0.175}, "r2SCAN": {"vacuum_step_hafnia_less_silica_eV": 0.328, "slab_gap_eV": 2.575, "highest_filled_state_shares": {"O": 0.95, "Si": 0.0, "Hf": 0.05, "Nb": 0.0, "Lu": 0.0}, "lowest_empty_state_shares": {"O": 0.54, "Si": 0.46, "Hf": 0.0, "Nb": 0.0, "Lu": 0.0}, "threshold_shift_V": -2.644, "largest_force_left_eV_per_angstrom": 0.078, "dopants": {"Lu": {"effective_coordination_number": 5.2, "oxygen_bond_angstrom": 2.194, "share_of_its_oxygens_on_Si": 0.33, "share_of_its_oxygens_on_Hf": 0.67}, "Nb": {"effective_coordination_number": 4.2, "oxygen_bond_angstrom": 1.863, "share_of_its_oxygens_on_Si": 0.44, "share_of_its_oxygens_on_Hf": 0.44}}, "Si_O_Si_bridges": 44, "oxygens_on_one_Si": 7, "O_O_bonds": 0}, "structure_from_the_learned_potentials": {"cell_angstrom": [10.5, 10.5, 28.0], "elements": "O O Si O Si O O O O O Si Si O O O O O O O Si O O Si O O O O O Si O O O O Si O Si O Si O O Si O O O Si O O O Si O Si Si Si Si Si O O O O O O O O O Si Si Si Si O Si O Si Hf O O O Hf Hf O O O O O O Hf Hf O O O O O O O O O O O O O O O Hf Hf O O Hf Hf O O Hf Hf O O O Hf O O Hf Hf Hf O Hf O O O O O Hf O O Hf Hf O Hf O O O O Hf Hf O O Hf Hf Nb O Lu O O Lu O O O O Nb O", "tags": "000100110111100000111011001101010000010101100100101111111100111110000000112212212121222121111221222222112111122221221122112121122211211112121112111111111111", "positions_angstrom": [[3.497, 2.172, 6.257], [4.709, 10.22, 8.584], [0.591, 2.062, 8.619], [7.292, 2.462, 9.41], [2.102, 1.363, 6.267], [1.678, 7.81, 5.159], [0.608, 2.115, 10.217], [3.416, 3.333, 11.167], [9.574, 1.588, 8.275], [8.564, 0.254, 10.41], [6.952, 4.034, 9.756], [9.383, 5.278, 11.349], [5.799, 4.218, 10.877], [1.025, 2.388, 5.602], [9.637, 4.157, 6.35], [4.038, 8.484, 5.811], [7.383, 0.137, 8.226], [5.687, 0.768, 6.417], [4.763, 7.921, 10.841], [4.295, 4.689, 11.361], [9.957, 6.432, 10.402], [10.448, 8.305, 8.892], [4.204, 1.025, 9.293], [8.332, 4.503, 10.399], [1.365, 6.654, 7.54], [8.922, 6.267, 7.971], [7.99, 8.18, 9.701], [2.344, 7.865, 9.803], [2.509, 8.99, 5.917], [8.772, 8.58, 12.119], [2.26, 10.498, 5.392], [1.561, 2.044, 12.484], [4.19, 7.248, 8.188], [8.236, 1.189, 9.094], [9.948, 6.637, 5.624], [6.011, 10.142, 7.558], [7.526, 5.428, 5.93], [3.825, 7.193, 9.787], [5.747, 3.474, 6.332], [4.333, 9.028, 13.273], [4.978, 2.168, 6.872], [8.651, 5.918, 12.617], [0.101, 4.262, 11.717], [4.911, 2.234, 8.515], [9.001, 5.64, 6.479], [8.645, 7.609, 14.594], [5.216, 6.1, 6.292], [1.629, 1.094, 7.816], [0.249, 2.652, 11.73], [0.963, 3.523, 7.979], [5.425, 8.536, 12.23], [9.258, 7.272, 9.214], [4.864, 1.858, 14.29], [3.045, 1.962, 11.878], [8.12, 7.401, 13.121], [3.737, 5.64, 10.183], [6.506, 7.459, 12.842], [4.029, 1.376, 12.961], [6.573, 4.87, 8.385], [2.074, 9.091, 7.47], [6.442, 9.654, 11.476], [3.291, 0.926, 10.54], [9.425, 2.127, 12.479], [6.569, 10.47, 17.268], [7.946, 9.311, 10.924], [6.244, 4.941, 6.778], [4.938, 7.596, 6.82], [1.471, 7.997, 8.465], [6.199, 8.6, 7.092], [1.042, 6.544, 5.941], [1.518, 5.007, 5.657], [0.704, 3.779, 6.377], [9.93, 9.069, 18.699], [6.405, 2.392, 17.167], [6.493, 6.544, 21.026], [9.993, 4.021, 20.836], [6.483, 3.807, 18.669], [8.243, 5.429, 21.318], [8.239, 9.308, 22.771], [8.28, 10.484, 19.188], [6.493, 4.02, 20.834], [8.265, 5.254, 19.171], [2.992, 6.544, 21.027], [2.807, 2.165, 17.545], [4.742, 5.43, 21.318], [1.241, 0.181, 21.303], [8.246, 6.869, 22.838], [8.235, 2.756, 18.886], [9.992, 1.301, 21.018], [4.79, 7.912, 18.924], [9.772, 7.834, 16.949], [9.94, 5.328, 17.138], [3.102, 9.998, 17.158], [4.74, 9.309, 22.775], [4.743, 6.868, 22.841], [1.346, 4.772, 19.044], [6.49, 9.272, 20.822], [4.741, 4.055, 22.787], [9.993, 6.546, 21.016], [4.74, 1.613, 22.832], [9.993, 9.275, 20.82], [6.493, 8.019, 22.408], [4.925, 6.46, 17.411], [4.758, 10.428, 19.175], [2.992, 9.27, 20.821], [8.205, 6.521, 17.498], [9.969, 4.001, 18.665], [1.21, 10.391, 19.055], [1.297, 0.258, 15.284], [1.241, 5.429, 21.316], [9.993, 8.017, 22.403], [1.243, 4.055, 22.788], [1.242, 1.613, 22.834], [3.814, 4.684, 16.89], [2.992, 8.018, 22.408], [2.992, 1.296, 21.016], [1.385, 8.082, 15.336], [4.771, 1.152, 17.548], [9.992, 2.762, 22.416], [6.492, 2.762, 22.414], [4.784, 2.656, 19.018], [1.269, 0.892, 17.191], [8.241, 4.055, 22.79], [10.465, 2.339, 17.708], [2.991, 4.02, 20.833], [6.557, 7.716, 17.122], [1.881, 5.414, 15.25], [4.741, 0.18, 21.302], [1.238, 6.868, 22.838], [6.492, 1.296, 21.02], [8.192, 1.302, 17.508], [3.191, 3.878, 18.624], [8.242, 1.613, 22.836], [2.929, 8.774, 18.743], [6.626, 5.192, 17.201], [8.25, 7.91, 18.998], [1.066, 7.827, 18.707], [1.241, 9.308, 22.774], [1.088, 6.718, 16.768], [8.242, 0.183, 21.303], [6.414, 1.908, 13.789], [4.773, 5.22, 19.174], [6.498, 9.069, 18.698], [2.992, 2.762, 22.412], [3.643, 5.112, 14.843], [8.692, 2.178, 15.623], [3.057, 9.512, 14.998], [9.788, 10.371, 17.07], [4.05, 5.242, 12.844], [10.01, 9.154, 15.228], [4.514, 0.792, 15.437], [4.345, 3.312, 14.685], [2.979, 7.172, 17.394], [4.595, 6.586, 15.324], [8.276, 1.618, 13.966], [8.56, 10.396, 14.16]]}, "structure_after_r2SCAN": {"cell_angstrom": [10.5, 10.5, 28.0], "elements": "O O Si O Si O O O O O Si Si O O O O O O O Si O O Si O O O O O Si O O O O Si O Si O Si O O Si O O O Si O O O Si O Si Si Si Si Si O O O O O O O O O Si Si Si Si O Si O Si Hf O O O Hf Hf O O O O O O Hf Hf O O O O O O O O O O O O O O O Hf Hf O O Hf Hf O O Hf Hf O O O Hf O O Hf Hf Hf O Hf O O O O O Hf O O Hf Hf O Hf O O O O Hf Hf O O Hf Hf Nb O Lu O O Lu O O O O Nb O", "tags": "000100110111100000111011001101010000010101100100101111111100111110000000112212212121222121111221222222112111122221221122112121122211211112121112111111111111", "positions_angstrom": [[3.497, 2.172, 6.257], [4.709, 10.22, 8.584], [0.591, 2.062, 8.619], [7.29, 2.457, 9.406], [2.102, 1.363, 6.267], [1.678, 7.81, 5.159], [0.753, 2.088, 10.195], [3.703, 3.239, 11.112], [9.574, 1.588, 8.275], [8.633, 0.245, 10.373], [7.058, 4.052, 9.738], [9.53, 5.233, 11.279], [5.974, 4.343, 10.879], [1.025, 2.388, 5.602], [9.637, 4.157, 6.35], [4.038, 8.484, 5.811], [7.383, 0.137, 8.226], [5.687, 0.768, 6.417], [4.895, 7.789, 10.78], [4.43, 4.684, 11.302], [10.048, 6.407, 10.33], [10.448, 8.305, 8.892], [4.235, 1.024, 9.318], [8.504, 4.423, 10.312], [1.365, 6.654, 7.54], [8.922, 6.267, 7.971], [8.008, 8.152, 9.651], [2.37, 7.838, 9.794], [2.509, 8.99, 5.917], [8.933, 8.543, 11.996], [2.26, 10.498, 5.392], [1.773, 2.133, 12.484], [4.19, 7.248, 8.188], [8.236, 1.189, 9.094], [9.948, 6.637, 5.624], [6.011, 10.142, 7.558], [7.526, 5.428, 5.93], [3.842, 7.138, 9.78], [5.747, 3.474, 6.332], [4.532, 8.952, 13.152], [4.978, 2.168, 6.872], [8.794, 5.865, 12.542], [0.316, 4.297, 11.621], [4.911, 2.234, 8.515], [9.001, 5.64, 6.479], [8.988, 7.601, 14.474], [5.216, 6.1, 6.292], [1.629, 1.094, 7.816], [0.471, 2.693, 11.687], [0.963, 3.523, 7.979], [5.607, 8.436, 12.129], [9.283, 7.257, 9.202], [5.239, 1.771, 14.147], [3.248, 1.926, 11.893], [8.345, 7.378, 13.049], [3.748, 5.571, 10.129], [6.726, 7.429, 12.771], [4.26, 1.286, 12.912], [6.573, 4.87, 8.385], [2.074, 9.091, 7.47], [6.539, 9.606, 11.381], [3.329, 0.863, 10.563], [9.632, 2.162, 12.365], [7.151, 10.415, 17.114], [8.046, 9.287, 10.866], [6.244, 4.941, 6.778], [4.938, 7.596, 6.82], [1.471, 7.997, 8.465], [6.199, 8.6, 7.092], [1.042, 6.544, 5.941], [1.518, 5.007, 5.657], [0.704, 3.779, 6.377], [10.494, 9.022, 18.562], [6.964, 2.342, 17.038], [7.098, 6.49, 20.871], [10.598, 3.967, 20.681], [7.06, 3.76, 18.523], [8.848, 5.375, 21.163], [8.844, 9.254, 22.617], [8.865, 10.429, 19.037], [7.098, 3.966, 20.679], [8.844, 5.195, 19.019], [3.598, 6.49, 20.873], [3.371, 2.118, 17.426], [5.347, 5.376, 21.163], [1.846, 0.127, 21.149], [8.851, 6.815, 22.683], [8.822, 2.713, 18.734], [10.597, 1.247, 20.863], [5.359, 7.849, 18.767], [10.309, 7.789, 16.807], [10.501, 5.284, 17.002], [3.64, 9.977, 17.064], [5.345, 9.255, 22.621], [5.348, 6.814, 22.686], [1.936, 4.742, 18.88], [7.095, 9.218, 20.668], [5.346, 4.001, 22.632], [10.598, 6.492, 20.861], [5.346, 1.559, 22.678], [10.598, 9.221, 20.666], [7.098, 7.965, 22.254], [5.494, 6.415, 17.247], [5.354, 10.364, 19.021], [3.598, 9.216, 20.667], [8.765, 6.466, 17.365], [10.553, 3.954, 18.52], [1.771, 10.346, 18.911], [1.816, 0.18, 15.164], [1.846, 5.375, 21.162], [10.598, 7.963, 22.248], [1.848, 4.001, 22.634], [1.847, 1.559, 22.68], [4.38, 4.623, 16.76], [3.598, 7.964, 22.254], [3.597, 1.242, 20.862], [1.828, 7.984, 15.164], [5.339, 1.109, 17.421], [10.598, 2.708, 22.261], [7.097, 2.708, 22.26], [5.364, 2.597, 18.886], [1.831, 0.85, 17.062], [8.846, 4.001, 22.636], [11.038, 2.31, 17.538], [3.596, 3.966, 20.678], [7.127, 7.666, 16.98], [2.356, 5.323, 15.207], [5.346, 0.126, 21.147], [1.843, 6.814, 22.683], [7.097, 1.242, 20.865], [8.756, 1.253, 17.382], [3.77, 3.815, 18.5], [8.847, 1.559, 22.682], [3.505, 8.717, 18.609], [7.199, 5.138, 17.044], [8.822, 7.853, 18.866], [1.639, 7.774, 18.556], [1.846, 9.254, 22.62], [1.618, 6.668, 16.656], [8.847, 0.129, 21.148], [6.758, 1.757, 13.562], [5.359, 5.166, 19.011], [7.071, 9.013, 18.551], [3.597, 2.708, 22.257], [4.105, 5.048, 14.771], [9.141, 2.136, 15.477], [3.497, 9.374, 14.964], [10.343, 10.333, 16.927], [4.206, 5.257, 12.763], [10.483, 9.1, 15.097], [5.004, 0.725, 15.329], [4.8, 3.259, 14.503], [3.555, 7.195, 17.168], [5.138, 6.5, 15.158], [8.616, 1.541, 13.871], [9.026, 10.336, 14.006]]}, "run_times": ["melt and quench of 2 cells with the learned potential PET-MAD, 64 runs (156 atoms): 2,317 to 8,830 s each on 4 vCPUs (AMD EPYC, Intel Xeon).", "r²SCAN relaxation, 128 runs (156 atoms): 82 to 700 s each on 16 vCPUs (AMD EPYC, Intel Xeon).", "HSE06 single point, 4 runs (156 atoms): 394 to 645 s each on 16 vCPUs (AMD EPYC, Intel Xeon)."]}